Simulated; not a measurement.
{"material": "amorphous Hf₆₄Si₂₄Ta₁₂ oxide", "family": "amorphous high-κ oxides", "design": {"base": "Hf", "second": "Ta", "second_percent": 12, "third": "Si", "third_percent": 24, "fourth": null, "fourth_percent": 0, "nitrogen": 0}, "nominal_atomic_percent": {"Hf": 20.92, "O": 67.32, "Si": 7.84, "Ta": 3.92}, "method": "One cell of this glass, which learned potentials quenched from the melt and DFT then relaxed. One cell's values scatter about the glass's. Springs kept the hot anions from pairing. So fast a quench leaves more disorder than a real glass has, and the composition may really crystallise or unmix. VASP then calculated the cells in r²SCAN+rVV10 at one k-point, without spin. A cell counts as relaxed if no force is over 0.15 eV/Å. A learned potential proposes how the ions follow a strain or a field, and directions in which it slides are pinned. That can leave one cell's modulus a fifth too high. The moduli are Voigt's averages, an upper bound. Neighbours are counted within 1.32 times the cation's usual distance to its three nearest anions, and their means are over the cations. The mean bond length averages each kind of bond's median. The formation energy is from the elements' crystals and molecules, whose runs had their own cutoff and k-meshes, with no correction. The electrons' responses are plain r²SCAN's. The spectrum is of independent electrons on a finer mesh, with the empty bands raised by HSE06's shift. Tauc's line is fitted where α is 30,000 to 200,000 per cm, and no gap is given where it ends well below the cells' lowest transitions. The index is at 633 nm, from ε∞ in a finite field, with that spectrum's dispersion.", "check_against_measurements": {"summary": "Against measurements on dense films and bulk glasses of oxides and oxynitrides, this method's mean error, and its root-mean-square error in a change, were: density 1% low and 5% (45 cases); Young's modulus 18% low and 21% (29 cases); index 1% high and 3% (34 cases); dielectric constant κ 3% low and 37% (76 cases); Tauc gap 13% low and 23% (31 cases, and 1 with no value). Over amorphous materials of all sorts, they were 1% high and 2% for 50 bond lengths, and 1% high and 13% for 53 coordination numbers. No formation energy or thermal conductivity was compared.", "properties": {"density": {"bar": "met", "least_change_taken_as_resolved": "12%"}, "Young's modulus": {"bar": "missed, with an error in a change of 21% (23% among films), against a bar of 11% and 64% for predicting no change", "least_change_taken_as_resolved": "26%"}, "refractive index": {"bar": "missed, with an error in a change of 4.1% among films, against a bar of 3.5% and 19% for predicting no change", "least_change_taken_as_resolved": "7%"}, "dielectric constant κ": {"bar": "missed, with an error in a change of 37% (45% among films), against a bar of 15% and 90% for predicting no change", "least_change_taken_as_resolved": "57%"}, "Tauc gap": {"bar": "missed, with an error in a change of 23%, against a bar of 9% and 39% for predicting no change", "least_change_taken_as_resolved": "26%"}, "mean bond length": {"bar": "missed, with an error in a change of 2.7% among films, against a bar of 2% and 22% for predicting no change", "least_change_taken_as_resolved": "4%"}, "mean coordination number": {"bar": "missed, with an error in a change of 13% (15% among films), against a bar of 10% and 69% for predicting no change", "least_change_taken_as_resolved": "17%"}}}, "atoms_in_the_cell": {"Hf": 21, "O": 66, "Si": 7, "Ta": 4}, "density_g_per_cm3": 7.716, "mean_coordination": 5.688, "mean_bond_length_angstrom": 2.014, "formation_energy_ev_per_atom": -3.439, "failures": ["It gave no elastic constants. They came out unstable, which this method's noise can cause."], "structure_from_the_learned_potential": {"cubic_cell_side_angstrom": 10.743, "positions_angstrom": {"Hf": [[10.284, 6.026, 7.919], [5.23, 1.538, 10.287], [5.918, 10.656, 7.38], [2.172, 3.139, 10.51], [9.117, 2.269, 4.049], [8.513, 9.999, 4.565], [6.357, 1.066, 2.638], [4.514, 3.845, 2.638], [0.411, 0.293, 1.427], [5.278, 8.837, 3.97], [7.25, 7.666, 7.063], [8.187, 9.412, 1.173], [8.348, 1.064, 9.567], [6.774, 4.472, 9.109], [1.68, 9.044, 6.783], [10.416, 6.762, 1.252], [3.8, 0.705, 4.929], [1.871, 8.401, 3.679], [4.726, 3.465, 6.034], [4.844, 8.537, 9.831], [10.291, 8.779, 9.353]], "O": [[0.271, 8.685, 5.206], [6.332, 7.016, 3.291], [0.097, 7.095, 3.36], [6.526, 6.203, 8.172], [8.342, 7.401, 1.631], [3.158, 9.28, 10.563], [4.464, 6.767, 0.397], [9.127, 1.384, 7.833], [7.46, 1.029, 4.358], [2.75, 3.09, 5.953], [4.886, 2.417, 4.138], [9.405, 10.416, 2.633], [5.93, 4.953, 1.92], [7.955, 2.605, 2.331], [9.611, 1.225, 0.356], [10.22, 6.707, 9.965], [6.873, 0.508, 0.68], [4.687, 10.715, 3.255], [8.597, 7.973, 4.749], [5.055, 2.219, 1.517], [10.21, 8.847, 0.705], [8.115, 3.141, 10.202], [5.221, 4.889, 4.521], [6.513, 3.728, 7.069], [10.71, 10.095, 7.514], [1.15, 4.765, 7.399], [2.392, 2.895, 8.581], [0.943, 10.516, 10.156], [2.669, 4.179, 3.364], [9.845, 0.677, 5.331], [5.654, 7.484, 5.576], [6.328, 8.471, 0.547], [3.303, 4.437, 0.939], [9.627, 4.93, 1.64], [1.814, 1.971, 1.49], [2.051, 1.295, 4.108], [6.608, 1.401, 8.694], [7.005, 9.663, 3.007], [7.565, 9.821, 6.379], [0.986, 7.624, 8.166], [2.579, 10.249, 8.097], [4.764, 1.5, 6.614], [8.319, 3.539, 5.227], [0.239, 3.499, 10.627], [4.919, 10.527, 9.247], [4.078, 5.018, 7.152], [1.497, 9.741, 2.402], [6.164, 8.795, 8.229], [5.206, 3.44, 9.701], [0.675, 1.971, 6.926], [3.171, 1.227, 10.25], [8.552, 9.791, 9.799], [3.829, 7.53, 8.441], [10.43, 2.204, 2.422], [3.723, 7.912, 3.289], [0.089, 3.331, 4.555], [2.546, 9.759, 5.099], [9.084, 7.731, 7.928], [1.74, 6.633, 1.187], [10.191, 6.223, 5.92], [5.003, 9.936, 5.682], [7.426, 5.825, 5.643], [2.428, 7.21, 6.119], [2.477, 5.522, 9.637], [7.301, 5.727, 10.598], [8.728, 4.678, 7.752]], "Si": [[6.13, 6.207, 4.687], [10.303, 0.826, 6.917], [10.101, 7.369, 4.822], [3.003, 5.983, 0.38], [7.832, 4.423, 6.41], [2.553, 10.515, 9.706], [1.698, 3.188, 7.179]], "Ta": [[6.536, 6.607, 1.25], [2.81, 6.209, 7.702], [9.359, 3.213, 0.935], [1.409, 2.814, 3.369]]}}, "structure_relaxed_by_dft": {"cubic_cell_side_angstrom": 10.72, "positions_angstrom": {"Hf": [[10.269, 5.999, 7.936], [5.207, 1.522, 10.268], [5.896, 10.635, 7.353], [2.18, 3.125, 10.49], [9.097, 2.261, 4.042], [8.532, 9.959, 4.557], [6.344, 1.065, 2.646], [4.505, 3.837, 2.619], [0.42, 0.267, 1.434], [5.288, 8.821, 3.971], [7.252, 7.655, 7.055], [8.167, 9.403, 1.17], [8.313, 1.065, 9.565], [6.744, 4.465, 9.104], [1.645, 9.039, 6.757], [10.396, 6.756, 1.266], [3.77, 0.707, 4.922], [1.878, 8.341, 3.696], [4.723, 3.458, 6.009], [4.851, 8.504, 9.788], [10.282, 8.769, 9.351]], "O": [[0.205, 8.697, 5.188], [6.334, 7.001, 3.282], [0.104, 7.052, 3.373], [6.497, 6.196, 8.167], [8.339, 7.389, 1.633], [3.157, 9.23, 10.52], [4.473, 6.751, 0.369], [9.058, 1.375, 7.805], [7.455, 1.007, 4.357], [2.745, 3.033, 5.915], [4.884, 2.406, 4.118], [9.398, 10.418, 2.634], [5.913, 4.946, 1.893], [7.933, 2.592, 2.33], [9.614, 1.222, 0.348], [10.226, 6.705, 9.961], [6.867, 0.505, 0.673], [4.684, 10.687, 3.263], [8.546, 7.921, 4.729], [5.032, 2.202, 1.515], [10.196, 8.85, 0.729], [8.086, 3.128, 10.188], [5.232, 4.871, 4.501], [6.484, 3.72, 7.074], [10.668, 10.077, 7.511], [1.16, 4.752, 7.365], [2.428, 2.902, 8.556], [0.951, 10.466, 10.136], [2.675, 4.198, 3.372], [9.834, 0.68, 5.326], [5.65, 7.465, 5.574], [6.321, 8.469, 0.554], [3.285, 4.445, 0.928], [9.612, 4.923, 1.643], [1.82, 1.988, 1.495], [2.022, 1.272, 4.078], [6.574, 1.387, 8.684], [7.008, 9.646, 3.002], [7.531, 9.782, 6.336], [0.991, 7.607, 8.133], [2.552, 10.25, 8.053], [4.772, 1.503, 6.586], [8.292, 3.501, 5.247], [0.244, 3.503, 10.581], [4.861, 10.499, 9.202], [4.05, 5.019, 7.091], [1.494, 9.686, 2.412], [6.203, 8.801, 8.242], [5.174, 3.429, 9.701], [0.656, 1.978, 6.956], [3.15, 1.216, 10.243], [8.547, 9.772, 9.783], [3.823, 7.566, 8.349], [10.415, 2.217, 2.415], [3.736, 7.894, 3.289], [0.082, 3.329, 4.554], [2.511, 9.741, 5.079], [9.071, 7.704, 7.931], [1.745, 6.641, 1.191], [10.159, 6.209, 5.939], [4.948, 9.898, 5.689], [7.417, 5.802, 5.651], [2.373, 7.201, 6.03], [2.48, 5.561, 9.583], [7.327, 5.728, 10.564], [8.707, 4.661, 7.768]], "Si": [[6.135, 6.192, 4.68], [10.263, 0.836, 6.917], [10.059, 7.338, 4.821], [2.996, 5.988, 0.362], [7.816, 4.4, 6.423], [2.563, 10.482, 9.671], [1.71, 3.177, 7.162]], "Ta": [[6.539, 6.601, 1.242], [2.789, 6.227, 7.64], [9.354, 3.199, 0.934], [1.416, 2.826, 3.367]]}}, "run_times": ["melt and quench on the learned potential PET-MAD-S 1.6 (with VASP's single points, to correct its pressure), 6 runs (98 to 101 atoms): 4,607 to 9,638 s each on 4 vCPUs (AMD EPYC, Intel Xeon).", "r²SCAN+rVV10 relaxation in VASP, 6 runs (98 to 101 atoms): 383 to 902 s each on 16 vCPUs (AMD EPYC).", "r²SCAN response to a field in VASP, 4 runs (101 atoms): 1,234 to 3,467 s each on 16 vCPUs (AMD EPYC).", "r²SCAN+rVV10 force constants in VASP, 4 runs (101 atoms): 511 to 986 s each on 16 vCPUs (AMD EPYC, Intel Xeon).", "r²SCAN+rVV10 elastic constants in VASP, 5 runs (101 atoms): 902 to 1,671 s each on 16 vCPUs (AMD EPYC).", "HSE06 levels in VASP, 4 runs (101 atoms): 124 to 239 s each on 16 vCPUs (AMD EPYC, Intel Xeon).", "r²SCAN optical spectrum in VASP, 4 runs (101 atoms): 418 to 1,543 s each on 16 vCPUs (AMD EPYC, Intel Xeon).", "r²SCAN+rVV10 elastic constants in VASP, with no result: 1,369 s on 16 vCPUs (AMD EPYC)."]}